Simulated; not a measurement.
{"formula": "Hf3Ni4Sb4", "space_group": "I-42m", "property": "relaxed structure and formation energy", "method": {"name": "r²SCAN", "program": "dft", "known_error": "On compounds other than oxides and halides in our tests, it missed measured formation enthalpies by 0.06 eV per atom and volumes by 1.6% on average. Its competing phases and elements may have used one too. Put on one zero, their energies agreed within 0.13 meV per atom in nine of ten, but about one magnetic run in fifty ended in another state."}, "notes": ["A learned potential took the relaxation's first steps, and DFT finished it. No distortion of lower symmetry was looked for, except any that an order of spins or orbitals brings, so the crystal may be unstable against one.", "The values with spin–orbit coupling rest on a further run, with no atom moved. All the others leave it out.", "The hull is built from a list of measured and predicted phases of these elements, in the same method. Most of those were relaxed by a learned potential and then loosely by DFT, which in a few left the potential's cell as it was.", "In our tests the cohesive energies of 22 transition metals missed by 0.4 eV per atom on average, and a compound carries its elements' errors in proportion.", "A label such as Hf1 counts that element's sites, in the structure's order.", "The formation energy is relative to hcp Hf, ferromagnetic fcc Ni and rhombohedral Sb.", "Our list of phases has no other structure of this formula, so none was compared."], "caution": "Some of these results are doubtful; see the notes after them.", "values": {"formation_energy_eV_per_atom": -0.67, "energy_above_hull_meV_per_atom": 0, "cohesive_energy_eV_per_atom": 5.02, "band_gap_eV": 0.79, "gap_is_direct": false, "least_direct_gap_eV": 1.14, "density_g_per_cm3": 9.59, "volume_Å3_per_atom": 19.79, "magnetic_order": "none", "formation_energy_with_spin_orbit_eV_per_atom": -0.667, "band_gap_with_spin_orbit_eV": 0.77, "least_direct_gap_with_spin_orbit_eV": 1.1, "dimensions_of_bonding": 3, "is_polar": false, "nearest_neighbours_Å": {"Hf–Ni": 2.56, "Ni–Sb": 2.57}, "neighbours": {"Hf1": "4 Ni at 2.56 Å and 6 Sb (4 at 3.02 and 2 at 3.13 Å)", "Hf2": "4 Ni at 2.58 Å and 6 Sb (2 at 2.98 and 4 at 3.02 Å)", "Ni": "3 Hf (1 at 2.56 and 2 at 2.58 Å) and 4 Sb (1 at 2.57, 1 at 2.59 and 2 at 2.64 Å)", "Sb1": "4 Ni at 2.64 Å and 4 Hf (2 at 2.98 and 2 at 3.02 Å)", "Sb2": "4 Ni (2 at 2.57 and 2 at 2.59 Å) and 5 Hf (4 at 3.02 and 1 at 3.13 Å)"}, "lowest_mixture_of_other_formulas": [{"formula": "Hf3Ni3Sb4", "space_group": "I-43d", "share_of_atoms": 0.682, "formation_energy_eV_per_atom": -0.604, "structure_is_from": "the Materials Project"}, {"formula": "Ni2HfSb", "space_group": "P6_3/mmc", "share_of_atoms": 0.273, "formation_energy_eV_per_atom": -0.54, "structure_is_from": "the Materials Project"}, {"formula": "NiSb", "space_group": "P6_3/mmc", "share_of_atoms": 0.045, "formation_energy_eV_per_atom": -0.255, "structure_is_from": "the Materials Project"}], "energy_above_that_mixture_meV_per_atom": -99}, "structure": {"cell": {"a": 6.04, "c": 11.932}, "sites": [["Hf", "2a", 0, 0, 0], ["Hf", "4d", 0, 0.5, 0.25], ["Ni", "8i", 0.2393, 0.2393, 0.1292], ["Sb", "4c", 0, 0.5, 0], ["Sb", "4e", 0, 0, 0.2627]], "relaxed_in": "r²SCAN", "before_relaxation": {"source": "a calculated one from the Open Quantum Materials Database", "space_group": "I-42m", "cell": {"a": 6.073, "c": 12.004}, "sites": [["Hf", "2a", 0, 0, 0], ["Hf", "4d", 0, 0.5, 0.25], ["Ni", "8i", 0.2394, 0.2394, 0.129], ["Sb", "4c", 0, 0.5, 0], ["Sb", "4e", 0, 0, 0.2627]]}}, "notes_on_the_results": {"notes": ["The relaxed crystal is itself among the listed phases, one from OQMD.", "No moments survive from a start with parallel spins.", "The band gap is indirect, from Γ to a point near k = (0.08, 0, 1). The least direct gap lies at a point near k = (0.1, 0.1, 0). Here k is in the reciprocal axes of the conventional cell.", "Without spin–orbit coupling, a narrow gap in r²SCAN of a compound of Sb, Te, Hg or Tl can be too wide as well as too narrow."]}, "run_times": {"relaxation_and_ground_state": ["The learned potential PET-OMat, first guess at the structure, which DFT may not use (11 atoms): 8 s on 4 vCPUs (AMD EPYC).", "r²SCAN single point, 4 runs (11 atoms): from 13 s (75 k-points) to 25 s (200 k-points) on 4 vCPUs (AMD EPYC), summing to 87 s.", "r²SCAN relaxation (11 atoms, 5×5×5 k-mesh, 5 steps): 39 s on 4 vCPUs (AMD EPYC).", "r²SCAN single point with band energies, 3 runs (11 atoms, 5×5×5 k-mesh): from 25 s (bands at 31 k-points) to 39 s (bands at 70 k-points) on 4 vCPUs (AMD EPYC), summing to 90 s.", "r²SCAN+SOC single point with band energies (11 atoms, 75 k-points, bands at 11 k-points): 19 s on 16 vCPUs (AMD EPYC).", "Together these used 20 vCPU-minutes."]}}